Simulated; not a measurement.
{"formula": "Sr2NiIrO6", "space_group": "Fm-3m", "property": "Bader charges", "method": {"name": "r²SCAN+U (U = 2.4 eV on Ni), with Bader's analysis of the density", "program": "our DFT code", "known_error": "In our tests on over 100 crystals, our DFT code's and VASP's mean charges of an element differed by 0.01 e in the median, and by about 0.3 e at most, in perchlorates, where our DFT code's match a calculation with all the electrons."}, "notes": ["A Bader charge is not an oxidation state: in a salt it's usually smaller, and in an alloy it also counts how the atoms share the space.", "Our own script averages the atoms' charges, and gives any maximum of the density on a bond between two like atoms of a non-metal or metalloid to those atoms.", "The values leave out spin–orbit coupling.", "The remaining notes are on the crystal's structure and ground state.", "The magnetic orders were compared without spin–orbit coupling, which is strong on Ir, and can change which is lowest.", "r²SCAN+U can choose the wrong magnetic order, or give one to a crystal that really has none."], "caution": "The crystal's structure or ground state is in some doubt; see the notes after the results.", "structure": {"cell": {"a": 7.871}, "sites": [["Sr", "8c", 0.25, 0.25, 0.25], ["Ni", "4a", 0, 0, 0], ["Ir", "4b", 0.5, 0.5, 0.5], ["O", "24e", 0.2562, 0, 0]], "relaxed_in": "r²SCAN+U (U = 2.4 eV on Ni)", "starting_structure": "a calculated one from the Open Quantum Materials Database"}, "values": {"mean_charges_e": {"Sr": 1.65, "Ni": 1.43, "Ir": 2.26, "O": -1.17}, "mean_basin_volumes_Å3": {"Sr": 15.8, "Ni": 8.0, "Ir": 10.1, "O": 12.0}}, "ground_state": {"method": "r²SCAN+U", "program": "our DFT code", "energy_above_hull_meV_per_atom": 8, "magnetic_order": "antiferromagnetic"}, "notes_on_the_results": {"notes": ["The remaining notes are on the crystal's structure and ground state.", "The crystal lies 8 meV per atom above another structure of this formula, one from the Materials Project in space group I4/m.", "In its magnetic order, a distortion shifts atoms by up to 0.01 Å, which is averaged out in the structure that is given.", "The crystal has moments on Ir, which has no U, and in our tests on such compounds the gap in r²SCAN+U was typically a third of HSE06's."]}, "run_times": {"this_property": ["Our DFT code, r²SCAN+U single point with Bader charges (40 atoms, 128 k-points, spin-polarised): 66 s on 16 vCPUs (AMD EPYC)."]}}